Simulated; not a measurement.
{"formula": "In2BP3O12", "space_group": "P6_3/m", "property": "the band gap in LAK, TASK, mTASK or HLE17, semilocal stand-ins for a hybrid", "method": {"name": "a meta-GGA made for gaps, starting from the crystal as relaxed in r²SCAN", "program": "VASP 6.6.1", "settings": {"functional": "HLE17"}, "run_in": "HLE17", "in_general": "Each meta-GGA is self-consistent on the ground state's structure and magnetic order, without spin–orbit coupling. Against measured gaps, our mean signed errors for s–p semiconductors and for insulators over 4.5 eV were: TASK +0.1 and −0.5 eV, mTASK +0.4 and +0.5, LAK −0.2 and −2.4, HLE17 −0.3 and −1.7, and r²SCAN −0.6 and −2.5. All were low for oxides with empty d shells, and TASK averaged −0.7 in oxides and fluorides. VASP gives the levels, and our own scripts find the band edges. Any check in GPAW calls Libxc through a wrapper of our own for LAK and HLE17, and makes some of its PAW files afresh.", "caveats": ["HLE17's authors scaled its exchange and correlation empirically, partly to match semiconductors' measured band gaps, and this crystal may have been among those used."]}, "structure": {"cell": {"a": 8.205, "c": 7.8}, "sites": [["In", "4f", "1/3", "2/3", 0.0447], ["B", "2a", 0, 0, 0.25], ["P", "6h", 0.3501, 0.0417, 0.25], ["O", "6h", 0.0612, 0.1878, 0.25], ["O", "6h", 0.1244, 0.5131, 0.25], ["O", "12i", 0.1542, 0.735, 0.5866]], "relaxed_in": "r²SCAN", "starting_structure": "a measured one from the Crystallography Open Database"}, "values": {"band_gap_in_HLE17_in_eV": 4.9, "excess_of_the_least_direct_gap_over_the_band_gap_in_HLE17_in_eV": 0}, "notes_on_the_results": {"notes": ["Band gap in HLE17, by VASP, on the structure that r²SCAN gave: 4.90 eV, direct, at Γ.", "Band gap in r²SCAN itself, by our DFT code in the ground state: 4.86 eV, direct, at Γ."]}, "run_times": {"this_calculation": ["VASP, HLE17 ground state and band-edge search (36 atoms, 3×3×3 k-mesh): 26 min on 16 vCPUs (AMD EPYC)."]}}